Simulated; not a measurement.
{"conductor": "MoSi2 (C11b)", "boundary": "(1 1 10)[1-10] symmetric tilt boundary", "disorientation_deg": 38, "series": ["The resistance of grain boundaries in MoSi2 (C11b): symmetric tilt about [1-10]", "The resistance of the (1 1 10)[1-10] symmetric tilt boundary in C11b conductors"], "method": "Landauer transmission at zero bias between two semi-infinite perfect crystals, from plane-wave PAW DFT in our DFT code, in r²SCAN, PBEsol and LAK (the meta-GGA of Lebeda, Aschebrock and Kümmel), all on one structure. The junction's potential comes from a slab of 274 atoms, with about 25 Å or more of each crystal, k-points that span 57 Å or more, Fermi–Dirac occupations at 300 K and no search for lower electronic states. Each crystal's potential comes from a bulk run of its own. The plane waves fade out smoothly around 450 eV in r²SCAN, 300 eV in PBEsol and 570 eV in LAK. The conductance per area, G, is averaged over the electrons' energies at 300 K, with the atoms at rest, and is summed over 559 inequivalent k-points in r²SCAN, which the program refined. With G₁ and G₂ the perfect crystals' ballistic conductances, the specific resistance is 1/G − (1/G₁ + 1/G₂)/2, a formula that takes the arriving electrons' directions to be randomised. 1 fΩ m² is 10⁻¹⁵ Ω m². In r²SCAN, PBEsol and LAK we left out the program's second self-consistent run, at 300 K and on refined k-points.", "structure_found_by": "The clean boundary is flat, ordered and at 0 K. 892 trials on interatomic potentials, ranked by the learned potential PET-MAD, proposed its forms, at the crystal's own composition. r²SCAN relaxed the best in a periodic bicrystal, whose boundaries are about 12 Å apart, and this is the lowest that ended soundly, or the simplest that ties with it. It was then set between two perfect crystals at r²SCAN's lattice, which were held at the offset of that bicrystal's grains, and r²SCAN relaxed the 18 Å between them again, in a slab with about 7 Å or more of each.", "tests": "On 15 ordered grain boundaries in 11 conductors, 25 Å of each crystal in the slab changed the resistance by at most 0.5%. Relaxing a region about 10 Å thicker around each of those boundaries changed its resistance by at most 2%. As a second code, SIESTA with TBtrans repeated 200 of our smaller ordered boundaries in PBEsol, on the same structures and by the same formula. Of those, 95 had a guest, and 183 were drawn at random. It gave no result on 2 more. Our DFT code's whole resistance differed from SIESTA's by a median 1.3%, and by at most 20%.", "lab_check": "We found no usable measurement of the resistance of a boundary or fault in such a compound. On elemental metals' clean boundaries this method missed its lab check, as in earlier studies, since real polycrystals resisted up to several times as much.", "doubts": ["Some of these results are doubtful; see the notes after them."], "results": {"r²SCAN": {"specific_resistance_fOhm_m2": 12.2, "conductance_per_fOhm_m2": 0.05063, "perfect_crystal's_ballistic_conductance_per_fOhm_m2": 0.132, "percent_of_channels_reflected": 61.6, "program's_estimate_of_the_k_sum's_error_in_the_conductance_percent": 0.9}, "PBEsol": {"specific_resistance_fOhm_m2": 9.94, "conductance_per_fOhm_m2": 0.06031, "perfect_crystal's_ballistic_conductance_per_fOhm_m2": 0.151, "percent_of_channels_reflected": 60.0, "program's_estimate_of_the_k_sum's_error_in_the_conductance_percent": 0.9}, "LAK": {"specific_resistance_fOhm_m2": 14.9, "conductance_per_fOhm_m2": 0.04224, "perfect_crystal's_ballistic_conductance_per_fOhm_m2": 0.114, "percent_of_channels_reflected": 63.0, "program's_estimate_of_the_k_sum's_error_in_the_conductance_percent": 1.0}}, "range_across_methods_as_percent_of_their_mean": 40.3, "resistivity_that_one_such_boundary_across_a_line_every_10_nm_would_add_uOhm_cm": {"r²SCAN": 122, "PBEsol": 99.4, "LAK": 149}, "copper_calculated_likewise": {"boundary": "Σ5 (210)[001] symmetric tilt boundary", "specific_resistance_fOhm_m2": {"r²SCAN": 0.142, "PBEsol": 0.14, "LAK": 0.146}, "this_boundary's_over_that": {"r²SCAN": 86, "PBEsol": 71, "LAK": 100}}, "the_boundary": {"about": "In r²SCAN, for the clean boundary in the periodic bicrystal. A bond joins unlike atoms within 3.28 Å. An atom is disturbed if its neighbours lie, as a root mean square, over a tenth of the shortest bond from their places in either grain.", "lattice_constants_A": [3.202, 3.202, 7.818], "energy_J_m2": 2.257, "excess_volume_A3_per_A2": 0.29, "repeat's_area_A2": 54.2, "the_boundary's_plane_is": "no mirror or glide plane", "disturbed_atoms_per_nm2": 36.9, "net_bonds_missing_per_nm2": 14.8, "shortest_distances_A": {"bicrystal": {"Mo–Mo": 3.08, "Mo–Si": 2.33, "Si–Si": 2.42}, "bulk": {"Mo–Mo": 3.2, "Mo–Si": 2.6, "Si–Si": 2.58}}}, "its_electrons": {"method": "r²SCAN", "percent_reflected_at_0.15_eV_below_the_Fermi_level_at_it_and_0.15_eV_above": [65, 60, 65], "least_and_most_Bader_charge_e": {"between_the_crystals": {"Si": [-0.15, -0.02], "Mo": [0.08, 0.19]}, "in_the_lower_crystal": {"Mo": 0.15, "Si": -0.08}}}, "structure": {"repeat_in_the_plane_A": [[4.528, 0.0, 0.0], [0.0, 11.9759, 0.0]], "lower_crystal": {"fills_the_heights_below_A": 3.099, "vectors_A": [[-4.528, 0.0, 0.0], [0.0, -11.9759, 0.0], [2.264, 2.14, 0.739]], "atoms_A": [["Mo", 4.16, 1.492, 3.468], ["Si", 4.16, 0.636, 5.946], ["Si", 4.16, -0.204, 8.38]]}, "atoms_between_A": [["Si", 1.894, 8.762, 3.206], ["Mo", 4.159, 1.496, 3.474], ["Si", 1.898, 6.19, 3.73], ["Si", 4.157, 10.902, 3.942], ["Mo", 1.898, 3.631, 4.216], ["Si", 4.159, 8.331, 4.469], ["Si", 1.894, 1.069, 4.686], ["Mo", 4.166, 5.764, 4.955], ["Si", 1.888, 10.469, 5.2], ["Si", 4.162, 3.209, 5.437], ["Mo", 1.892, 7.904, 5.686], ["Si", 4.158, 0.63, 5.945], ["Si", 1.908, 5.348, 6.176], ["Mo", 4.148, 10.05, 6.417], ["Si", 1.9, 2.768, 6.694], ["Si", 4.16, 7.477, 6.919], ["Mo", 1.894, 0.212, 7.148], ["Si", 4.187, 4.931, 7.434], ["Si", 1.869, 9.613, 7.633], ["Mo", 4.159, 2.355, 7.931], ["Si", 1.915, 7.04, 8.178], ["Si", 4.157, 11.792, 8.396], ["Mo", 1.946, 4.482, 8.683], ["Si", 4.102, 9.231, 8.855], ["Si", 1.883, 1.9, 9.135], ["Mo", 4.168, 6.637, 9.374], ["Si", 1.9, 11.322, 9.607], ["Si", 4.241, 4.106, 9.834], ["Mo", 1.803, 8.775, 10.051], ["Si", 4.132, 1.439, 10.452], ["Si", 1.987, 6.232, 10.731], ["Mo", 4.202, 10.893, 10.878], ["Si", 2.097, 3.543, 11.084], ["Si", 3.92, 8.419, 11.125], ["Mo", 1.812, 1.024, 11.565], ["Si", 2.08, 10.509, 12.029], ["Si", 0.184, 4.521, 12.191], ["Mo", 0.452, 7.012, 12.654], ["Si", 2.872, 2.431, 13.094], ["Si", 0.167, 9.53, 13.136], ["Mo", 2.59, 4.905, 13.341], ["Si", 0.277, 0.244, 13.489], ["Si", 2.66, 7.427, 13.768], ["Mo", 0.461, 2.787, 14.168], ["Si", 2.551, 10.094, 14.385], ["Si", 0.364, 5.335, 14.612], ["Mo", 2.624, 0.649, 14.846], ["Si", 0.381, 7.888, 15.084], ["Si", 2.69, 3.243, 15.364], ["Mo", 0.318, 10.47, 15.536], ["Si", 2.635, 5.804, 15.823], ["Si", 0.349, 1.052, 16.041], ["Mo", 2.633, 8.343, 16.289], ["Si", 0.395, 3.625, 16.586], ["Si", 2.605, 10.919, 16.785], ["Mo", 0.37, 6.2, 17.071], ["Si", 2.632, 1.489, 17.3], ["Si", 0.364, 8.756, 17.525], ["Mo", 2.644, 4.062, 17.803], ["Si", 0.356, 11.336, 18.043], ["Si", 2.634, 6.618, 18.274], ["Mo", 0.372, 1.916, 18.533], ["Si", 2.63, 9.197, 18.782], ["Si", 0.376, 4.481, 19.019], ["Mo", 2.626, 11.752, 19.265], ["Si", 0.37, 7.057, 19.534], ["Si", 2.633, 2.343, 19.75], ["Mo", 0.366, 9.619, 20.003], ["Si", 2.635, 4.914, 20.278], ["Si", 0.366, 0.202, 20.489], ["Mo", 2.633, 7.484, 20.745], ["Si", 0.37, 2.774, 21.013]], "upper_crystal": {"fills_the_heights_above_A": 21.12, "vectors_A": [[4.528, 0.0, 0.0], [0.0, 11.9759, 0.0], [-2.264, -2.14, 0.739]], "atoms_A": [["Mo", 0.368, 10.484, 15.578], ["Si", 0.368, 11.34, 18.056], ["Si", 0.368, 12.18, 20.49]]}}, "notes_on_the_results": {"doubts": ["In r²SCAN, PBEsol and LAK: a crystal has few channels. ", "In the transmission's longer slab r²SCAN leaves a force of 0.15 eV/Å on a relaxed atom."]}, "run_times": ["r²SCAN relaxation between two leads, in our DFT code (128 atoms): 12 s on one H200.", "r²SCAN transmission in our DFT code (274 atoms): 319 s on one H100.", "PBEsol transmission in our DFT code (274 atoms): 303 s on one H100.", "LAK transmission in our DFT code (274 atoms): 470 s on one H100."]}